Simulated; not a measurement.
{"formula": "Sr3Al2Ge2", "space_group": "C2/m", "property": "optical response and colour of a metal", "method": {"name": "r²SCAN", "program": "dft", "known_error": "In our tests on 21 metals, its reflectance near 633 nm missed the measured one by 4 percentage points in the median, but by 19 to 28 in copper, TiN and AuAl₂, and in an earlier test by 38 in VN."}, "notes": ["The spectrum is that of independent particles, without local fields or spin–orbit coupling. The free electrons' damping isn't calculated, but taken as 0.1 eV. The transitions between bands are smeared by 0.1 eV, and their lifetimes, which would smooth peaks and dips, are left out.", "A reflectance is a flat surface's at normal incidence, and the colour is that of its mirror reflection in daylight. They and ε are means over polarisations. The film is free-standing and has that mean ε, and the sunlight is AM1.5G. The sphere is far smaller than the wavelength, and a value for a range is a mean over photon energy.", "The lowest plasmon is taken as the first energy at which ε₁ rises through zero with an ε₂ under 2, or under 5 if that zero is sharp. The strongest peak of energy loss can lie far higher. Over 8 eV ε₁ often grazes zero, so the plasmon can be many eV wide, and another zero could have counted. Its energy hasn't been tested against measurement."], "caution": "The crystal's structure or ground state is in some doubt; see the notes after the results.", "structure": {"cell": {"a": 11.77, "b": 4.643, "c": 8.201, "beta": 115.94}, "sites": [["Sr", "2a", 0, 0, 0], ["Sr", "4i", 0.177, 0, 0.622], ["Al", "4i", 0.308, 0, 0.0704], ["Ge", "4i", 0.4796, 0, 0.6553]], "relaxed_in": "r²SCAN", "starting_structure": "a calculated one from the Alexandria database"}, "values": {"unscreened_plasma_energy_of_free_electrons_eV": 2.76, "least_unscreened_plasma_energy_over_polarisations_eV": 1.81, "polarisation_of_plasmon_and_onset": "in the direction in which the crystal conducts best", "lowest_plasmon_eV": 12.02, "interband_onset_eV": null, "reflectance_percent": {"450 nm": 43, "550 nm": 42, "633 nm": 41, "650 nm": 41}, "permittivity_at_633_nm": {"ε1": 5.9, "ε2": 12}, "interband_ε2": {"0.5 eV": 8.2, "0.75 eV": 10, "1 eV": 12, "1.25 eV": 15, "1.5 eV": 15, "2 eV": 12, "3 eV": 12, "5 eV": 5.5}, "colour_CIELAB": {"L*": 70, "a*": 1, "b*": -2, "C*": 2}, "sunlight_absorbed_by_an_opaque_piece_percent": 57, "daylight_through_a_10_nm_film_percent": 34, "width_of_hyperbolic_range_eV": 0.12, "absorption_of_a_small_sphere_in_water_um2_per_um3": {"400 to 700 nm": 15, "700 to 1350 nm": 6.2}, "mean_interband_ε2_from_800_to_2500_nm": 12}, "ground_state": {"method": "r²SCAN", "program": "dft", "energy_above_hull_meV_per_atom": 97, "magnetic_order": "none"}, "notes_on_the_results": {"notes": ["The free electrons' plasma energy is 2.76 eV (3.4 along b, 2.9 nearly perpendicular to the ab plane and 1.8 at 4° from a). The plasmon is given for light polarised in the direction in which the crystal conducts best. That polarisation's ε₁ first rises through zero at 1.00 eV, but with an ε₂ of 7.4 that is too damped to count as a plasmon. The lowest zero that is sharp, or has little loss, is the plasmon at 12.02 eV.", "Up to 8 eV, the mean ε₂ of the transitions between bands has a local peak of 16 at 1.4 eV. For light polarised in the direction in which the crystal conducts best, the ε₂ of the transitions between bands is already over 1 at 0.3 eV, the lowest energy that is looked at, so no onset is given. A clear window, in which it stays under 1 just above the plasmon, is looked for only where the plasmon lies under 5 eV.", "At 633 nm, by axis, ε is 2.2 + 15i at 11° from c, 3.9 + 9.6i along b and 12 + 11i at 15° from a. Depending on the polarisation, the reflectance runs from 36 to 47%, a contrast of 11 points.", "The absorption of a small sphere of it in water has no strong, clear peak between 0.5 and 5 eV, but rises to 96 μm² per μm³ by 5 eV. The sphere's plasmon needs ε₁ near −3.5 and a small ε₂.", "From 0.51 eV to 0.63 eV the crystal is hyperbolic: ε₁ is negative for one polarisation and positive for another, and in both larger in size than ε₂. The loss matters least at 0.56 eV, where ε is −19 + 15i along b and 11 + 8.1i nearly perpendicular to the bc plane. Its lower end is set by the positive ε₁, and just beyond it ε is 8.1 + 8.1i at 15° from a. Its upper end is set by the negative ε₁, and just beyond it ε is −13 + 13i along b.", "The remaining notes are on the crystal's structure and ground state.", "The crystal lies 97 meV per atom above another structure of this formula, one from the Materials Project in space group Immm."]}, "run_times": {"this_property": ["r²SCAN single point with independent-particle optics (7 atoms, 288 k-points, 103 bands, k·p interpolation between the k-points): 1.9 min on 4 vCPUs (Intel Xeon)."]}}